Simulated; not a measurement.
{"formula": "Y2Ti2O5Se2", "space_group": "I4/mmm", "property": "electric field gradients and quadrupole couplings", "method": {"name": "r²SCAN", "program": "dft", "known_error": "In our tests on 74 crystals, 83 quadrupole couplings of various elements lay typically 10% from the measured ones, and within 25% four times in five, though small ones can be far off."}, "notes": ["The gradients are for atoms at rest. Vzz is the tensor's principal value of largest size. A coupling is the size of eQVzz/h, for the isotope's tabulated quadrupole moment Q (Stone, IAEA, INDC(NDS)-0833, 2021). A site's number counts its element's sites in the structure's order."], "values": {"sites": {"Y": {"Vzz_1e21_V_per_m2": 5.29, "asymmetry": 0.0}, "Ti": {"Vzz_1e21_V_per_m2": 2.52, "asymmetry": 0.0, "Vzz_axis": "along c (towards a neighbouring O)", "isotope": "49Ti", "quadrupole_coupling_size_MHz": 15.0, "highest_NQR_line_MHz": 3.22}, "O1": {"Vzz_1e21_V_per_m2": 1.85, "asymmetry": 0.0, "isotope": "17O", "quadrupole_coupling_size_MHz": 1.15, "highest_NQR_line_MHz": 0.344}, "O2": {"Vzz_1e21_V_per_m2": 3.04, "asymmetry": 0.14, "isotope": "17O", "quadrupole_coupling_size_MHz": 1.88, "highest_NQR_line_MHz": 0.563}, "Se": {"Vzz_1e21_V_per_m2": 3.52, "asymmetry": 0.0}}}, "structure": {"cell": {"a": 3.797, "c": 24.133}, "sites": [["Y", "4e", 0, 0, 0.3439], ["Ti", "4e", 0, 0, 0.0745], ["O", "2a", 0, 0, 0], ["O", "8g", 0, 0.5, 0.0936], ["Se", "4e", 0, 0, 0.201]], "relaxed_in": "r²SCAN", "starting_structure": "a calculated one from the Alexandria database"}, "ground_state": {"method": "r²SCAN", "program": "dft", "energy_above_hull_meV_per_atom": 0, "magnetic_order": "none"}, "notes_on_the_results": {"notes": ["The remaining notes are on the crystal's structure and ground state.", "At its size, the gap in r²SCAN is typically 20 to 40% too narrow, by our tests, and can be under half the real one."]}, "run_times": {"this_property": ["r²SCAN single point with electric field gradients (11 atoms, 200 k-points): 7 s on 4 vCPUs (AMD EPYC)."]}}